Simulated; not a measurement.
{"step": "a step that forms As8–S248, which the search gave in place of As• + H₂S → As–SH + H", "site": "a dangling bond on As, backed by one As, one Ga and one In", "place": "1.4 Å into the In₀.₅Ga₀.₅As from interface 2, the lower As-terminated (001) face of In₀.₅Ga₀.₅As under Al₂O₃", "stack": "Al₂O₃ on As-terminated In₀.₅Ga₀.₅As(001)", "model": "The clean cell has 247 atoms and is 11.8 × 11.7 Å in the plane. It repeats 20 Å of In₀.₅Ga₀.₅As and 12 Å of amorphous Al₂O₃, with no vacuum. The cell is a periodic stack of 20 Å of In₀.₅Ga₀.₅As(001), at its own r²SCAN lattice in the plane, and 12 Å of amorphous Al₂O₃, of about 3.2 g/cm³. The alloy is ordered, with In and Ga in alternate planes that are normal to the interface. The channel's two faces have 13 As–Al and 4 As–H bonds, and 4 As–As between their own atoms. The film has just enough oxygen to close every shell. The learned potentials NEP89 and PET-MAD melted the film and cooled it over about 110 ps, with restraints that kept the faces' chosen bonds, the layers and a small dipole, and kept it from crystallising. It was chosen from several such quenches for a clean gap and a weak field in the channel, in r²SCAN. r²SCAN made and undid 12 defects in it, to let it settle, and relaxed its atoms and its period. A real interface has many local structures, and this is only one model. Its faces' As was allowed to bond to the film's metal but not to O, which sets a large dipole. Seven As atoms there are threefold. In HSE06 the film's bands, and probably its defects' levels with them, lie 1.7 eV lower against the channel than on a cation-terminated (001) face, and the barrier for electrons is 1.1 eV in place of 2.8. Measured barriers are nearer the latter.", "method": "Plane-wave PAW DFT in our DFT code, with waves that fade out about a cutoff of 510 eV and end at 561, the one k-point (¼, ¼, ¼) and 0.01 eV of Gaussian smearing. A model of springs sketched routes for this step, with its possible partners and the sides from which they meet. PET-MAD and another learned potential followed those, and proposed 8 routes. The meta-GGA r²SCAN took a single point at each one's top, and relaxed the ends of each, with all atoms free in a fixed lattice. It ran a climbing-image nudged elastic band of five inner images on 2 of them, and the one with about the lowest top is given, with a preference for the named bonds and for low ends. The screened hybrid HSE06 then relaxed that route's ends and band again. The values in the double range-separated hybrid HISS and the long-range corrected hybrid LC-ωPBE are single points on HSE06's structures. The values in r²SCAN+rVV10 and the GGA RPBE are single points on r²SCAN's structures. The periodic images of each stage's fitted dipole are removed by this study's own model of layered dielectrics. Every functional's start, top and end were solved with a search for lower electronic states. This is one step at one site of one model, and another mechanism can be lower. The energies have no vibrations, tunnelling or temperature.", "known_errors": "Against 10 measured activation energies of H₂'s reaction with dangling bonds and of the H's loss, with zero-point terms, HSE06 was 0.35 eV off on average (16% of their size). That missed our marks, but beat predicting no change between like cases. The others' mean misses were: HISS 0.36 eV (17%), r²SCAN 0.39 eV (18%). At the Si and Ge of a channel, its barriers counted from H₂ in the gas were on average 0.33 eV too low (21%), and its energies to free an H atom 0.48 eV too high (18%). Some of the measured barriers count from H₂ dissolved in the oxide, which could move that first error by 0.1 eV (6%) either way. Those are all in Si, SiGe, SiC or SiO₂, and no other material's, passivant's or step's energy was checked. In 162 cases drawn at random, a wider search from another seed found a top over 0.1 eV lower in r²SCAN for 11, by up to 1.05 eV (65% of its barrier). In 124 cases, VASP's r²SCAN barrier on the same structures differed by 0.01 eV on average (0.9%). A site alone was relaxed once from the clean stack's structure, with no search for lower forms. ", "notes": ["The path was begun for the named step, so a more direct one between these ends can be much lower.", "In HSE06 and r²SCAN the step between the relaxed ends differs from its name, as S248–H250 is parted at both ends.", "In HSE06 and r²SCAN the start reacted as it relaxed, so it was relaxed again with As8–S248 held apart, at about a learned potential's distance. It is no minimum, and energies that count from it depend on that distance.", "In HSE06 and r²SCAN the H that is given off ends bonded to As1, and not as a free atom.", "In HSE06 and r²SCAN the program warned that the band's barrier is doubtful.", "In HSE06 and r²SCAN no point of the path is higher than its start, which stands for the top."], "conventions": "The reaction energy is the end's less the start's. Each is this route's own local minimum, with the reactants or the products side by side, and their lowest form can lie well under it. Atoms keep their numbers in the clean stack, but for added ones and the site's own H, which follow those, and z runs across the layers. Each near atom is given in one periodic image, so a bond may cross the cell's edge. An IAO charge is an atom's charge in our DFT code's intrinsic atomic orbitals.", "bonds_in_HSE06": {"formed": ["As8–S248"]}, "barrier_eV": {"HSE06": 0.0, "HISS": 0.0, "LC-ωPBE": 0.0, "r²SCAN": 0.0, "r²SCAN+rVV10": 0.0, "RPBE": 0.0}, "reverse_barrier_eV": {"HSE06": 0.32, "HISS": 0.28, "LC-ωPBE": 0.18, "r²SCAN": 0.32, "r²SCAN+rVV10": 0.31, "RPBE": 0.32}, "reaction_energy_eV": {"HSE06": -0.32, "HISS": -0.28, "LC-ωPBE": -0.18, "r²SCAN": -0.32, "r²SCAN+rVV10": -0.31, "RPBE": -0.32}, "eV over the neutral dangling bond alone and H₂S in the gas": {"start": {"HSE06": 0.07, "HISS": -0.06, "LC-ωPBE": -0.17, "r²SCAN": -0.18, "r²SCAN+rVV10": -0.54, "RPBE": 0.86}, "top": {"HSE06": 0.07, "HISS": -0.06, "LC-ωPBE": -0.17, "r²SCAN": -0.18, "r²SCAN+rVV10": -0.54, "RPBE": 0.86}, "end": {"HSE06": -0.25, "HISS": -0.35, "LC-ωPBE": -0.35, "r²SCAN": -0.5, "r²SCAN+rVV10": -0.85, "RPBE": 0.54}}, "agreement_of_the_functionals": {"spread_of_the_barrier": "0.00 eV, where HSE06's barrier is 0.00 eV", "all_give_the_reaction_energy_one_sign": true}, "paths": {"HSE06": {"distance_along_it_angstrom": [0.0, 0.05, 0.48, 0.75, 1.02, 1.28, 1.48], "uncorrected_energy_eV": [0.0, -0.04, -0.26, -0.3, -0.32, -0.32, -0.33], "lengths_angstrom": {"As8–S248": [3.22, 3.15, 2.67, 2.52, 2.46, 2.41, 2.39]}}, "r²SCAN": {"distance_along_it_angstrom": [0.0, 0.29, 0.75, 0.91, 1.04, 1.17, 1.57], "uncorrected_energy_eV": [0.0, -0.19, -0.3, -0.31, -0.31, -0.31, -0.32], "lengths_angstrom": {"As8–S248": [3.22, 2.85, 2.53, 2.5, 2.5, 2.47, 2.41]}}}, "electrons_in_HSE06": {"gap of In₀.₅Ga₀.₅As, eV": 0.52, "start": {"iao_charges": {"S248": -0.32, "H249": 0.11, "H250": 0.03, "As8": 0.01}, "hirshfeld_spins": {"As8": 0.52, "S248": 0.1}, "localised orbitals over the valence edge of In₀.₅Ga₀.₅As": [{"eV": -0.28, "spin": "up", "filling": 1.0, "largest_shares": {"As8": 0.28, "S248": 0.11, "As23": 0.09}}, {"eV": 0.89, "spin": "down", "filling": 0.0, "largest_shares": {"As8": 0.34, "Ga14": 0.06, "S248": 0.06, "As23": 0.06}}]}, "top": {"iao_charges": {"S248": -0.32, "H249": 0.11, "H250": 0.03, "As8": 0.01}, "hirshfeld_spins": {"As8": 0.52, "S248": 0.1}, "localised orbitals over the valence edge of In₀.₅Ga₀.₅As": [{"eV": -0.28, "spin": "up", "filling": 1.0, "largest_shares": {"As8": 0.28, "S248": 0.11, "As23": 0.09}}, {"eV": 0.89, "spin": "down", "filling": 0.0, "largest_shares": {"As8": 0.34, "Ga14": 0.06, "S248": 0.06, "As23": 0.06}}]}, "end": {"iao_charges": {"S248": -0.11, "H249": 0.14, "H250": 0.01, "As8": 0.03}, "hirshfeld_spins": {"As7": 0.31, "As8": 0.16, "S248": 0.11, "Ga14": 0.07}, "localised orbitals over the valence edge of In₀.₅Ga₀.₅As": [{"eV": 0.22, "spin": "up", "filling": 1.0, "largest_shares": {"As7": 0.23, "As8": 0.17, "S248": 0.09, "Ga14": 0.07}}]}}, "ends_in_HSE06": {"start": [{"atom": "S248", "bonds_angstrom": {"H249": 1.34, "Al182": 2.393}, "bond_angles_degrees": [95.3]}, {"atom": "H249", "bonds_angstrom": {"S248": 1.34}}, {"atom": "H250", "bonds_angstrom": {"As1": 1.511}}, {"atom": "As8", "bonds_angstrom": {"As7": 2.429, "Ga14": 2.527, "In11": 2.66}, "bond_angles_degrees": [103.2, 116.5, 125.8]}], "end": [{"atom": "S248", "bonds_angstrom": {"H249": 1.348, "As8": 2.393, "Al182": 2.452}, "bond_angles_degrees": [89.1, 95.7, 118.9]}, {"atom": "H249", "bonds_angstrom": {"S248": 1.348}}, {"atom": "H250", "bonds_angstrom": {"As1": 1.508}}, {"atom": "As8", "bonds_angstrom": {"S248": 2.393, "Ga14": 2.543, "In11": 2.664, "As7": 2.729}, "bond_angles_degrees": [79.6, 96.6, 110.3, 118.0, 118.9, 120.3]}]}, "near_atoms_in_HSE06_angstrom": {"start": {"H250": [0.0, 0.0, 0.0], "As1": [1.17, 0.94, 0.15], "S248": [-0.13, -1.97, -1.16], "Ga10": [2.53, -0.6, 1.54], "Al130": [2.01, 0.68, -2.2], "In9": [-0.4, 2.62, 1.59], "O159": [0.95, -0.3, -3.21], "Al182": [-0.77, -0.86, -3.18], "H249": [-0.64, -3.16, -1.51], "O241": [-2.46, -0.39, -2.69], "As8": [-2.81, -2.39, 0.58], "In11": [-0.55, -3.35, 1.62], "Ga14": [-3.7, -0.25, 1.59], "O131": [2.23, -3.11, -2.83], "O136": [-0.25, -2.31, -4.23], "O167": [-3.1, -3.07, -2.96], "As3": [0.38, -5.52, 0.33], "O156": [-1.14, -4.82, -2.63], "Al173": [-0.83, -4.0, -4.21], "As7": [-4.1, -4.4, 0.13], "As23": [-4.87, -1.9, 3.08], "Al111": [-3.06, -4.71, -2.36], "Al118": [0.3, -5.83, -2.11]}, "top, those over 0.1 Å from the start": {}, "end, those over 0.1 Å from the start": {"H250": [0.02, -0.02, 0.11], "S248": [-0.56, -1.96, -1.09], "In9": [-0.29, 2.66, 1.62], "O159": [0.86, -0.39, -3.09], "Al182": [-0.88, -0.85, -3.25], "H249": [-0.73, -3.21, -1.56], "O241": [-2.55, -0.38, -2.76], "As8": [-2.45, -2.27, 0.34], "In11": [-0.54, -3.4, 1.81], "Ga14": [-3.39, -0.23, 1.54], "O131": [2.14, -3.12, -2.78], "As7": [-4.02, -4.49, 0.09], "As23": [-4.7, -1.87, 2.97]}}, "other_routes_in_r²SCAN": ["Its start relaxed to the end's bonds, or most of the way.", "Its top lies 0.49 eV over the given one's, and in it As8–S248 doesn't change as named."], "run_times": ["r²SCAN relaxation in our DFT code (247 atoms): 162 s on 16 vCPUs (AMD EPYC).", "r²SCAN single point with a search for lower states in our DFT code, 2 runs (246 to 247 atoms): 108 to 149 s each on 32 vCPUs (AMD EPYC).", "sketches of the reaction's routes from a model of springs: 5 s on 2 vCPUs (AMD EPYC).", "searches for saddles and their ends with a learned potential, and not DFT (249 atoms): 70 s on one shared H100.", "r²SCAN single point in our DFT code, 8 runs (249 atoms): 149 to 575 s each on 16 vCPUs (AMD EPYC, Intel Xeon).", "r²SCAN relaxation of a reaction's end in our DFT code, 21 runs (246 to 249 atoms): 358 to 3,135 s each on 16 vCPUs (AMD EPYC, Intel Xeon).", "search of the reaction's routes with the learned potential PET-MAD (249 atoms): 1,269 s on 16 vCPUs (AMD EPYC).", "r²SCAN elastic band in our DFT code, 2 runs (249 atoms): 1,690 to 2,858 s each on 32 vCPUs (AMD EPYC, Intel Xeon).", "r²SCAN single point with a search for lower states in our DFT code, 2 runs (249 atoms): 21 to 23 s each on one H100.", "HSE06 relaxation in our DFT code (247 atoms): 280 s on 32 vCPUs (AMD EPYC).", "HSE06 single point with a search for lower states in our DFT code, 2 runs (246 to 247 atoms): 49 to 54 s each on one H200.", "HSE06 relaxation of a reaction's end in our DFT code, 3 runs (249 atoms): 35 to 57 s each on one H100.", "HSE06 elastic band in our DFT code (249 atoms): 154 s on one H100.", "HSE06 single point with a search for lower states in our DFT code, 2 runs (249 atoms): 59 to 68 s each on one H100.", "HSE06 relaxation of a reaction's end in our DFT code (246 atoms): 35 s on one H200.", "HISS single point with a search for lower states in our DFT code, 2 runs (249 atoms): 76 to 78 s each on one H100.", "HISS single point with a search for lower states in our DFT code, 2 runs (246 to 247 atoms): 68 to 81 s each on one H200.", "RPBE single point with a search for lower states in our DFT code, 2 runs (249 atoms): 17 to 18 s each on one H100.", "RPBE single point with a search for lower states in our DFT code, 2 runs (246 to 247 atoms): 78 to 129 s each on 32 vCPUs (AMD EPYC).", "r²SCAN+rVV10 single point with a search for lower states in our DFT code, 2 runs (249 atoms): 18 to 25 s each on one H100.", "r²SCAN+rVV10 single point with a search for lower states in our DFT code, 2 runs (246 to 247 atoms): 88 to 212 s each on 32 vCPUs (AMD EPYC, Intel Xeon).", "LC-ωPBE single point with a search for lower states in our DFT code, 2 runs (249 atoms): 150 to 169 s each on one H100.", "LC-ωPBE single point with a search for lower states in our DFT code, 2 runs (246 to 247 atoms): 117 to 145 s each on one H200."]}